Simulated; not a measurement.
{"formula": "Hf5IrZn4", "space_group": "P4/mmm", "property": "Bader charges", "method": {"name": "r²SCAN, with Bader's analysis of the density", "program": "our DFT code", "known_error": "In our tests on over 100 crystals, our DFT code's and VASP's mean charges of an element differed by 0.01 e in the median, and by about 0.3 e at most, in perchlorates, where our DFT code's match a calculation with all the electrons."}, "notes": ["Sites are numbered by element in the order of the structure's list, and are given only where an element's atoms differ by 0.05 e or more.", "A Bader charge is not an oxidation state: in a salt it's usually smaller, and in an alloy it also counts how the atoms share the space.", "Our own script averages the atoms' charges, and gives any maximum of the density on a bond between two like atoms of a non-metal or metalloid to those atoms.", "Electrons between the atoms, as in an electride, count as an atom's unless the density has a maximum there.", "The values leave out spin–orbit coupling."], "values": {"mean_charges_e": {"Hf": 1.24, "Ir": -2.02, "Zn": -1.04}, "charges_of_unlike_sites_e": {"Hf1": 1.07, "Hf2": 1.07, "Hf3": 1.48}, "mean_basin_volumes_Å3": {"Hf": 15.6, "Ir": 23.6, "Zn": 18.5}}, "structure": {"cell": {"a": 3.307, "c": 16.094}, "sites": [["Hf", "1a", 0, 0, 0], ["Hf", "2g", 0, 0, 0.2009], ["Hf", "2g", 0, 0, 0.4026], ["Ir", "1d", 0.5, 0.5, 0.5], ["Zn", "2h", 0.5, 0.5, 0.1], ["Zn", "2h", 0.5, 0.5, 0.3003]], "relaxed_in": "r²SCAN", "starting_structure": "a calculated one from the Alexandria database"}, "ground_state": {"method": "r²SCAN", "program": "our DFT code", "energy_above_hull_meV_per_atom": 45, "magnetic_order": "none"}, "run_times": {"this_property": ["Our DFT code, r²SCAN single point with Bader charges (10 atoms, 484 k-points): 23 s on 4 vCPUs (AMD EPYC)."]}}